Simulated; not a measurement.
{"formula": "V2Mo2Cr", "space_group": "Cmcm", "property": "magnetic ground state among collinear orders", "method": {"name": "r²SCAN", "program": "dft", "known_error": "On metals of V to Ni other than oxides and halides in our tests, it told rightly whether a magnet has a net moment or is an antiferromagnet in 82 of 96, made strong magnets' net moments 14% too large on average, and gave moments to 13 of 22 that have no magnetic order. Its competing phases and elements may have used any of our builds. Put on one zero, their energies agreed within 0.13 meV per atom in nine of ten, but about one magnetic run in fifty ended in another state."}, "notes": ["The moments are spins alone, and a site's is that within a sphere whose radius is about 0.4 of its atom's shortest bond.", "A label such as V1 counts that element's sites, in the structure's order.", "Moments that are too large can reverse the polarisation's sign, as they do in iron.", "r²SCAN puts the magnetic metals Cr, Fe and Co too low in energy beside many of their compounds, so one that has been made can seem unstable, most of all where that element is among its competing phases.", "In our tests r²SCAN made most magnetic metals' net moments too large, a few by over half. A weak moment can be several times too large, and even a large one may not be real."], "caution": "Some of these results are doubtful; see the notes after them.", "structure": {"cell": {"a": 4.257, "b": 15.189, "c": 4.321}, "sites": [["V", "4c", 0, 0.0512, 0.25], ["V", "4c", 0, 0.2486, 0.25], ["Mo", "4c", 0, 0.4479, 0.25], ["Mo", "4c", 0, 0.6521, 0.25], ["Cr", "4c", 0, 0.8505, 0.25]], "relaxed_in": "r²SCAN", "starting_structure": "a calculated one from the Alexandria database"}, "values": {"magnetic_order": "ferrimagnetic", "kind_of_order_is_decided_in_this_method": true, "net_moment_μB_per_formula_unit": 0.26, "magnetisation_T": 0.044, "site_moments_μB": {"V1": -0.47, "V2": -0.86, "Mo1": -0.18, "Mo2": 0.28, "Cr": 1.59}, "spin_polarisation_at_fermi_level_percent": -21, "list_of_orders": [{"order": "the ground state's order (spins opposed in all of the Cr–V1 pairs at 2.62 Å, all of the Cr–V2 pairs at 2.63 Å, none of the V1–V1 pairs at 2.66 Å and none at 4.26 Å)", "energy_meV_per_magnetic_atom": 0}, {"order": "spins opposed in all of the Cr–V1 pairs at 2.62 Å, all of the Cr–V2 pairs at 2.63 Å, all of the V1–V1 pairs at 2.66 Å and none at 4.26 Å", "energy_meV_per_magnetic_atom": 21}, {"order": "spins opposed in all of the Cr–V1 pairs at 2.62 Å, none of the V1–V1 pairs at 2.66 Å and none at 4.26 Å (0.4 μB on only half of the V and 0.9 μB on Cr)", "energy_meV_per_magnetic_atom": 26}]}, "ground_state": {"method": "r²SCAN", "program": "dft", "energy_above_hull_meV_per_atom": 66}, "notes_on_the_results": {"notes": ["By their coarse meshes of k-points, the list's energies can be several meV off.", "The polarisation is averaged over about 0.1 eV, and is negative since it favours the minority spin.", "Spins are opposed in all of the Cr–V2 pairs at 2.63 Å and in none of the V2–V2 pairs at 3.03 Å.", "This is the lowest state found from 27 collinear starts. The list's distances and energies, per magnetic atom, are from rougher runs with fewer k-points, on the structure relaxed from parallel spins. Some spins of a parallel start turned over by themselves, so there is no relaxed parallel state to compare with. The list leaves out further states, from +29 up. The atoms that count as magnetic here are half of the V and all of the Cr."]}}